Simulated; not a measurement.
{"formula": "ScGa2MoO6", "space_group": "C2/c", "property": "phonon spectrum", "method": {"name": "harmonic phonons by finite displacements in r²SCAN+U", "program": "The DFT code for the forces and phonopy 4.13 for the interpolation, with our own scripts for the force constants and sums", "known_error": "In our tests of r²SCAN on magnetic insulators, mostly with a U, the highest optical frequency at Γ, without any longitudinal shift, was typically 1% from the measured one and at worst 35% (17 crystals), and the entropy, which lacks the spins' part, up to 22% too low (4)."}, "notes": ["The force constants are from frozen waves at 6 distinct wavevectors, on a superlattice that is at least 10 Å across.", "The LO–TO splitting is from Born charges and ε∞ found by perturbation theory with PBEsol+U, on the crystal as relaxed in PBEsol+U, with a U of 4.38 eV on Mo, so the longitudinal modes and the highest frequency are less sure than the rest.", "The optical frequencies at Γ are without the shift of the longitudinal modes.", "The sums over the modes are given whether or not the crystal survives to each temperature, and leave out anharmonicity, thermal expansion and the spins' part.", "An instability between the calculated wavevectors could be missed, as could a weak one to a uniform strain.", "The Debye temperature is that of a Debye spectrum with the same mean frequency, and can lie far from the usual one, which rests on the sound waves.", "The dispersion's lines are in the reciprocal axes of the conventional cell, and run from Γ up to the wave that doubles the primitive cell. A point with * is interpolated, which is least sure for the lowest branches, and can make a real mode imaginary. At ζ = 0 the longitudinal modes have their shift for that direction.", "Wavevectors q are in the reciprocal axes of the conventional cell.", "The remaining notes are on the crystal's structure and ground state.", "The gap in r²SCAN+U may be too narrow, but a U on Mo or W can also open a gap in a crystal that is really a metal.", "r²SCAN+U can choose the wrong magnetic order, or give one to a crystal that really has none."], "structure": {"cell": {"a": 9.707, "b": 9.162, "c": 5.419, "beta": 100.09}, "sites": [["Sc", "4e", 0, 0.0979, 0.25], ["Ga", "8f", 0.1907, 0.4101, 0.3021], ["Mo", "4e", 0, 0.729, 0.25], ["O", "8f", 0.1135, 0.0892, 0.6226], ["O", "8f", 0.1161, 0.2536, 0.1195], ["O", "8f", 0.1355, 0.4249, 0.6126]], "relaxed_in": "r²SCAN+U (U = 2.7 eV on Mo)", "starting_structure": "a calculated one from the Alexandria database"}, "values": {"has_imaginary_modes": false, "highest_frequency_cm-1": 767, "optical_frequencies_at_gamma_cm-1": [90, 124, 135, 146, 147, 167, 168, 173, 174, 176, 202, 205, 216, 219, 237, 258, 261, 266, 269, 280, 293, 303, 308, 329, 347, 348, 360, 363, 380, 385, 395, 402, 406, 412, 415, 431, 439, 446, 457, 520, 526, 533, 566, 578, 586, 602, 608, 636, 638, 640, 645, 650, 690, 704, 714, 719, 737], "highest_longitudinal_frequency_at_gamma_cm-1": 763, "frequencies_at_zone_boundary_cm-1": {"q = (1/2, 1/2, 0)": [65, 83, 88, 98, 126, 140, 148, 149, 158, 172, 179, 191, 194, 201, 205, 208, 219, 226, 247, 249, 253, 279, 283, 295, 301, 308, 328, 328, 358, 359, 367, 371, 393, 393, 405, 406, 429, 431, 436, 438, 442, 463, 522, 532, 564, 568, 572, 598, 615, 618, 642, 642, 647, 653, 664, 700, 708, 720, 737, 760], "q = (1, 0, 0)": [83, 85, 120, 127, 132, 144, 145, 153, 159, 163, 175, 187, 189, 196, 209, 218, 223, 225, 232, 237, 263, 288, 290, 298, 303, 304, 324, 335, 358, 361, 369, 370, 375, 391, 396, 408, 419, 427, 437, 438, 439, 459, 533, 543, 548, 567, 582, 589, 598, 630, 642, 643, 651, 652, 690, 695, 706, 722, 730, 766], "q = (0, 0, 1/2)": [104, 104, 111, 111, 120, 120, 139, 139, 159, 159, 175, 175, 182, 182, 213, 213, 222, 222, 232, 232, 258, 258, 289, 289, 295, 295, 333, 333, 360, 360, 379, 379, 380, 380, 402, 402, 418, 418, 449, 449, 493, 493, 533, 533, 555, 555, 584, 584, 611, 611, 626, 626, 663, 663, 683, 683, 717, 717, 736, 736], "q = (1/2, 1/2, 1/2)": [110, 110, 113, 132, 133, 139, 143, 146, 162, 164, 166, 166, 175, 197, 211, 217, 219, 229, 237, 237, 248, 255, 280, 289, 305, 306, 332, 332, 341, 352, 366, 375, 379, 389, 395, 396, 423, 431, 434, 450, 492, 499, 506, 529, 565, 566, 575, 601, 605, 620, 622, 626, 664, 669, 681, 684, 717, 728, 728, 741], "q = (1, 0, 1/2)": [119, 119, 123, 123, 141, 141, 155, 155, 162, 162, 169, 169, 180, 180, 198, 198, 228, 228, 263, 263, 265, 265, 281, 281, 303, 303, 329, 329, 339, 339, 363, 363, 385, 385, 391, 391, 421, 421, 438, 438, 493, 493, 523, 523, 566, 566, 582, 582, 617, 617, 625, 625, 671, 671, 686, 686, 720, 720, 737, 737]}, "dispersion_cm-1": {"(ζ, 0, 0)": {"ζ = 0": [0, 0, 0, 90, 124, 144, 146, 147, 167, 169, 173, 174, 176, 203, 205, 216, 237, 240, 258, 266, 269, 278, 280, 293, 304, 308, 329, 347, 348, 363, 364, 381, 385, 395, 402, 408, 412, 415, 431, 439, 446, 457, 520, 533, 566, 575, 578, 586, 602, 636, 638, 640, 645, 650, 688, 690, 714, 719, 735, 737], "ζ = 1/2*": [56, 58, 109, 109, 123, 137, 139, 149, 160, 164, 168, 174, 190, 198, 217, 220, 234, 237, 243, 253, 270, 281, 290, 294, 299, 299, 325, 334, 359, 362, 365, 372, 391, 393, 394, 401, 423, 428, 434, 436, 443, 450, 526, 532, 566, 567, 579, 588, 600, 635, 641, 642, 645, 653, 690, 692, 709, 725, 726, 755], "ζ = 1": [83, 85, 120, 127, 132, 144, 145, 153, 159, 163, 175, 187, 189, 196, 209, 218, 223, 225, 232, 237, 263, 288, 290, 298, 303, 304, 324, 335, 358, 361, 369, 370, 375, 391, 396, 408, 419, 427, 437, 438, 439, 459, 533, 543, 548, 567, 582, 589, 598, 630, 642, 643, 651, 652, 690, 695, 706, 722, 730, 766]}, "(0, ζ, 0)": {"ζ = 0": [0, 0, 0, 90, 124, 135, 146, 147, 167, 168, 173, 174, 177, 202, 205, 217, 219, 239, 258, 261, 266, 269, 280, 293, 303, 308, 329, 347, 348, 360, 363, 380, 385, 395, 406, 412, 415, 431, 439, 445, 457, 501, 520, 526, 550, 566, 578, 602, 608, 620, 636, 641, 643, 645, 650, 704, 708, 714, 737, 763], "ζ = 1/2*": [64, 71, 109, 111, 123, 127, 133, 136, 163, 181, 182, 184, 194, 202, 205, 208, 219, 225, 231, 242, 265, 284, 287, 287, 311, 314, 322, 332, 345, 362, 368, 384, 387, 394, 394, 411, 422, 433, 437, 442, 447, 483, 527, 532, 549, 572, 572, 597, 615, 618, 641, 642, 642, 652, 661, 704, 706, 719, 733, 766], "ζ = 1": [83, 85, 120, 127, 132, 144, 145, 153, 159, 163, 175, 187, 189, 196, 209, 218, 223, 225, 232, 237, 263, 288, 290, 298, 303, 304, 324, 335, 358, 361, 369, 370, 375, 391, 396, 408, 419, 427, 437, 438, 439, 459, 533, 543, 548, 567, 582, 589, 598, 630, 642, 643, 651, 652, 690, 695, 706, 722, 730, 766]}, "(0, 0, ζ)": {"ζ = 0": [0, 0, 0, 90, 124, 135, 146, 147, 167, 168, 173, 174, 176, 204, 205, 216, 222, 237, 258, 261, 266, 269, 280, 293, 303, 308, 329, 347, 348, 363, 365, 385, 395, 402, 404, 407, 412, 415, 439, 446, 457, 504, 520, 533, 537, 566, 578, 586, 602, 630, 636, 638, 645, 650, 690, 690, 714, 719, 737, 737], "ζ = 1/4*": [57, 60, 101, 114, 121, 134, 136, 145, 158, 159, 161, 181, 182, 204, 207, 210, 213, 231, 233, 256, 258, 271, 276, 290, 295, 311, 336, 348, 354, 360, 376, 379, 385, 388, 401, 402, 412, 428, 429, 458, 465, 510, 521, 536, 542, 565, 575, 588, 606, 625, 627, 636, 646, 663, 683, 692, 710, 727, 728, 741], "ζ = 1/2": [104, 104, 111, 111, 120, 120, 139, 139, 159, 159, 175, 175, 182, 182, 213, 213, 222, 222, 232, 232, 258, 258, 289, 289, 295, 295, 333, 333, 360, 360, 379, 379, 380, 380, 402, 402, 418, 418, 449, 449, 493, 493, 533, 533, 555, 555, 584, 584, 611, 611, 626, 626, 663, 663, 683, 683, 717, 717, 736, 736]}}, "density_of_states": {"bin_width_cm-1": 40, "percent_of_modes": [0, 1, 5, 9, 9, 8, 6, 6, 6, 9, 7, 3, 2, 4, 6, 6, 5, 4, 4, 0]}, "mean_frequency_cm-1": 381, "mean_frequency_by_element_cm-1": {"Sc": 284, "Ga": 251, "Mo": 224, "O": 467}, "debye_temperature_of_the_mean_frequency_K": 732, "widest_gap_cm-1": 0, "zero_point_energy_meV_per_atom": 70.9, "vibrational_free_energy_meV_per_atom": {"50 K": 71, "100 K": 70, "200 K": 62, "298 K": 48, "600 K": -32, "1000 K": -192}, "vibrational_entropy_J_per_K_mol_atoms": {"50 K": 0.8, "100 K": 3.6, "200 K": 10.9, "298 K": 17.4, "600 K": 32.2, "1000 K": 44.3}, "isochoric_heat_capacity_J_per_K_mol_atoms": {"50 K": 2.0, "100 K": 6.8, "200 K": 14.3, "298 K": 18.5, "600 K": 22.9, "1000 K": 24.2}, "isochoric_specific_heat_at_298_K_J_per_g_K": 0.492, "mean_on_site_force_constant_N_per_m": {"Sc": 258, "Ga": 358, "Mo": 357, "O": 236}, "rms_displacement_along_one_axis_at_298_K_Å": {"Sc": 0.069, "Ga": 0.066, "Mo": 0.058, "O": 0.077}, "rms_displacement_along_one_axis_at_0_K_Å": {"Sc": 0.041, "Ga": 0.036, "Mo": 0.032, "O": 0.054}, "rms_displacement_by_axis_at_298_K_Å": {"Sc": {"a": 0.08, "b": 0.064, "c": 0.062}, "Ga": {"a": 0.065, "b": 0.069, "c": 0.064}, "Mo": {"a": 0.062, "b": 0.058, "c": 0.055}, "O": {"a": 0.081, "b": 0.077, "c": 0.072}}}, "ground_state": {"method": "r²SCAN+U", "program": "dft", "energy_above_hull_meV_per_atom": 13, "magnetic_order": "antiferromagnetic"}, "notes_on_the_results": {"notes": ["The zone's boundary is listed only where a wave doubles the cell. The softest mode there has 42% of its kinetic energy on Ga, 21% on Mo, 20% on O and 17% on Sc.", "The spectrum has no gap wider than 6 cm⁻¹.", "The forces are those of its calculated antiferromagnetic order at 0 K."]}, "run_times": {"this_property": ["r²SCAN+U single point, 142 runs (spin-polarised): from 11 s (20 atoms, 64 k-points) to 86 s (40 atoms, 32 k-points) on 16 vCPUs, summing to 92 min.", "PBEsol+U single point (20 atoms, 48 k-points, spin-polarised): 25 s on 4 vCPUs (AMD EPYC).", "PBEsol+U single point (20 atoms, 180 k-points, spin-polarised): 24 s on 16 vCPUs (Intel Xeon).", "PBEsol+U relaxation (20 atoms, 48 k-points, spin-polarised, 5 steps): 16 s on 16 vCPUs (AMD EPYC).", "PBEsol+U single point with band energies, 2 runs (20 atoms, 180 k-points, spin-polarised): 27 s (bands at 10 k-points) and 28 s (bands at 107 k-points) on 16 vCPUs (AMD EPYC).", "PBEsol+U DFPT permittivity and Born charges with their ground state (20 atoms, 64 k-points, further k-points of its own for the field's response, spin-polarised): 60 s on 16 vCPUs (AMD EPYC).", "phonopy, phonon spectrum and thermal properties from given force constants (20 atoms): 6 s on 4 vCPUs (AMD EPYC).", "phonopy, phonon density of states from given force constants (20 atoms): 3 s on 4 vCPUs (AMD EPYC).", "phonopy, phonon dispersion from given force constants (20 atoms): 2 s on 4 vCPUs (AMD EPYC).", "Together these used 25 vCPU-hours."]}}